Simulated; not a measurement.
{"formula": "C12H12O4", "space_group": "C2/m", "property": "band gap under pressure", "method": {"name": "r²SCAN+rVV10, from cells of slightly less and more volume with the shape and atoms relaxed, at 0 K", "program": "dft", "known_error": "In our tests of r²SCAN on nine mostly stiff crystals without moments, the gap's dE/d ln V was on average 1.0 eV from the measured one and its dE/dP 7 meV per GPa, though a soft crystal's error per GPa can be many times that."}, "notes": ["Its molecules, chains or layers are only weakly bound to one another, so the modulus, and any slope per GPa, is rough.", "The remaining notes are on the crystal's structure and ground state.", "In a crystal of molecules, the gap in r²SCAN+rVV10 was typically 35 to 45% narrower than by G₀W₀ in our tests."], "caution": "Some of these results are doubtful; see the notes after them.", "structure": {"cell": {"a": 13.571, "b": 6.129, "c": 5.785, "beta": 92.11}, "sites": [["C", "4i", 0.05, 0, 0.2099], ["C", "4i", 0.0985, 0, 0.9697], ["C", "4i", 0.2044, 0, 0.9219], ["C", "4i", 0.3172, 0, 0.6235], ["C", "8j", 0.0239, 0.18, 0.8792], ["H", "4i", 0.0904, 0, 0.3759], ["H", "4i", 0.3127, 0, 0.4358], ["H", "8j", 0.0466, 0.3233, 0.7841], ["H", "8j", 0.1453, 0.3546, 0.3097], ["O", "4i", 0.2167, 0, 0.6932], ["O", "4i", 0.2724, 0, 0.0646]], "relaxed_in": "r²SCAN+rVV10", "starting_structure": "a measured one from the Crystallography Open Database"}, "values": {"gap_slope_with_pressure_meV_per_GPa": -18.4, "gap_slope_with_log_volume_eV": 0.25, "least_direct_gap_slope_with_log_volume_eV": 0.29, "hydrostatic_bulk_modulus_GPa": 13.3}, "ground_state": {"method": "r²SCAN+rVV10", "program": "dft", "energy_above_hull_meV_per_atom": 392, "band_gap_eV": 4.75, "magnetic_order": "none"}, "notes_on_the_results": {"notes": ["With 2% less and more volume (steps of 0.02 in ln V), and the shape and atoms relaxed, the pressure changes by +0.29 and −0.24 GPa, which is a bulk modulus of 13.3 GPa. Each 1% of volume changes a by 0.21%, b by 0.39% and c by 0.41%, and the angles too.", "The r²SCAN+rVV10 gap changes by −5 meV when squeezed and by +5 meV when stretched, so dE/d ln V is 0.25 eV and dE/dP is −18.4 meV per GPa.", "The least direct gap changes by −6 meV when squeezed and by +5 meV when stretched, so its dE/d ln V is 0.29 eV and its dE/dP is −22.0 meV per GPa.", "Its elastic constants didn't settle whether the structure is mechanically stable, and these results are for it with its symmetry kept.", "A slope of under 1 eV in the volume is within the method's error, so even its sign is unsure.", "The remaining notes are on the crystal's structure and ground state.", "Its volume ends 7% smaller than in the measured structure from which it began. The calculation leaves out thermal and zero-point expansion."]}, "run_times": {"this_property": ["r²SCAN+rVV10 relaxation in a fixed cell, 9 runs (28 atoms, 160 k-points): from 7 s (1 step) to 17 s (8 steps) on 16 vCPUs (AMD EPYC), summing to 1.9 min.", "r²SCAN+rVV10 single point with band energies, 3 runs (28 atoms, 48 k-points, bands at 57 k-points): 6 to 7 s each on 16 vCPUs (AMD EPYC), summing to 19 s.", "Together these used 35 vCPU-minutes."]}}